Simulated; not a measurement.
{"formula": "Pb3ZrTi2O9", "space_group": "Cm", "property": "lattice thermal conductivity", "of": {"temperature_K": 600}, "method": {"name": "the phonons' Boltzmann equation by relaxation times, with three-phonon and isotope scattering, and wave-like tunnelling between branches, on forces from r²SCAN", "program": "The DFT code and phono3py 4.13, with our own scripts for the force constants", "known_error": "In our tests near 300 K, some in PBEsol, crystals that were too anharmonic for this method or had imaginary modes came out at 0.3 to 4 times the measured value."}, "notes": ["Zr and Ti are ordered here on sites with like surroundings, over which a real sample may mix them at random. The conductivity is the ordered model's. Scattering by disorder is left out, so the disordered alloy's may be several times lower, above all where it mixes unlike masses.", "An element's sites are numbered in the order in which the structure lists them.", "Wavevectors q are in the reciprocal axes of the conventional cell.", "The vibrations are calculated without spin–orbit coupling, which can shift them with such heavy atoms.", "The remaining notes are on the crystal's structure and ground state.", "The gap in r²SCAN is typically 20 to 30% too narrow, by our tests."], "caution": "Some of these results are doubtful; see the notes after them.", "structure": {"cell": {"a": 10.277, "b": 5.603, "c": 7.035, "beta": 85.87}, "sites": [["Pb", "2a", 0, 0, 0], ["Pb", "2a", 0.3346, 0, 0.3257], ["Pb", "2a", 0.6577, 0, 0.6918], ["Zr", "2a", 0.976, 0, 0.4957], ["Ti", "2a", 0.3055, 0, 0.8242], ["Ti", "2a", 0.6511, 0, 0.1651], ["O", "2a", 0.1192, 0, 0.6615], ["O", "2a", 0.4409, 0, -0.0332], ["O", "2a", 0.7878, 0, 0.3039], ["O", "4b", 0.0345, 0.2623, 0.297], ["O", "4b", 0.1962, 0.2527, -0.0254], ["O", "4b", 0.358, 0.2449, 0.6414]], "relaxed_in": "r²SCAN", "starting_structure": "a calculated one from the Materials Project"}, "values": {"conductivity_W_per_m_K": null}, "ground_state": {"method": "r²SCAN", "program": "dft", "energy_above_hull_meV_per_atom": 20, "magnetic_order": "none"}, "notes_on_the_results": {"notes": ["The conductivity isn't settled, since the fitted force constants give imaginary phonons, among them one of 12i cm⁻¹ at q = (1/3, 0, 0) (in the Brillouin zone of Cm), moving the atoms mostly along c, with 72% of its kinetic energy on Pb (35% on Pb2 and 20% on Pb1) and 12% on O, so the crystal may be unstable at 0 K in this method, though the error from the fit or the k-points can be as large in a soft mode.", "With the imaginary modes simply left out, phono3py gives 1.4 W/(m K) at 600 K, as a mean over directions, with principal values from 1.1 to 1.5. That is by relaxation times and tunnelling, and without four-phonon scattering. It may be far off, and counts as no value. In our test in DFT, five real crystals with modes of up to 110i cm⁻¹ came out at 0.3 to 1.9 times their measured conductivities.", "A separate calculation of its harmonic spectrum, by frozen waves, found no imaginary mode at its own wavevectors."]}, "run_times": {"this_property": ["Drawing of randomly displaced supercells: 3 s on 4 vCPUs (AMD EPYC).", "r²SCAN single point, 88 runs: from 9 s (60 atoms, 6 k-points) to 19 s (75 atoms, 6 k-points) on 16 vCPUs (AMD EPYC), summing to 19 min.", "r²SCAN single point, 58 runs: from 11 s (45 atoms, 2×2×2 k-mesh) to 31 s (45 atoms, 9 k-points) on 4 vCPUs (AMD EPYC), summing to 21 min.", "r²SCAN DFPT permittivity and Born charges with their ground state (15 atoms, 48 k-points, further k-points of its own for the field's response): 21 s on 16 vCPUs (AMD EPYC).", "phono3py, harmonic phonons, after a fit of force constants to given forces (15 atoms, 490 q-points): 6.3 min on 16 vCPUs (AMD EPYC).", "phono3py, phonon Boltzmann transport by relaxation times with three-phonon scattering, after a fit of force constants to given forces (15 atoms, 490 q-points): 8.0 min on 16 vCPUs (AMD EPYC).", "Together these used 10 vCPU-hours."]}}